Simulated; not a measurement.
{"formula": "La2Ni3AgSb4", "space_group": "P-4m2", "property": "Bader charges", "method": {"name": "r²SCAN, with Bader's analysis of the density", "program": "our DFT code", "known_error": "In our tests on over 100 crystals, our DFT code's and VASP's mean charges of an element differed by 0.01 e in the median, and by about 0.3 e at most, in perchlorates, where our DFT code's match a calculation with all the electrons."}, "notes": ["Sites are numbered by element in the order of the structure's list, and are given only where an element's atoms differ by 0.05 e or more.", "A Bader charge is not an oxidation state: in a salt it's usually smaller, and in an alloy it also counts how the atoms share the space.", "Our own script averages the atoms' charges, and gives any maximum of the density on a bond between two like atoms of a non-metal or metalloid to those atoms.", "Electrons between the atoms, as in an electride, count as an atom's unless the density has a maximum there.", "The values leave out spin–orbit coupling."], "structure": {"cell": {"a": 4.573, "c": 10.208}, "sites": [["La", "2g", 0, 0.5, 0.2499], ["Ni", "1a", 0, 0, 0], ["Ni", "2g", 0, 0.5, 0.6126], ["Ag", "1b", 0.5, 0.5, 0], ["Sb", "1c", 0.5, 0.5, 0.5], ["Sb", "1d", 0, 0, 0.5], ["Sb", "2g", 0, 0.5, 0.859]], "relaxed_in": "r²SCAN", "starting_structure": "a calculated one from the Alexandria database"}, "values": {"mean_charges_e": {"La": 1.55, "Ni": -0.38, "Ag": -0.32, "Sb": -0.41}, "charges_of_unlike_sites_e": {"Ni1": -0.27, "Ni2": -0.43, "Sb1": -0.27, "Sb2": -0.26, "Sb3": -0.56}, "mean_basin_volumes_Å3": {"La": 22.7, "Ni": 15.7, "Ag": 19.6, "Sb": 25.3}}, "ground_state": {"method": "r²SCAN", "program": "our DFT code", "energy_above_hull_meV_per_atom": 44, "magnetic_order": "none"}, "run_times": {"this_property": ["Our DFT code, r²SCAN single point with Bader charges (10 atoms, 432 k-points): 51 s on 4 vCPUs (AMD EPYC)."]}}